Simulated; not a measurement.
{"formula": "Zn2GaO2N", "space_group": "Cmc2_1", "property": "point defect", "of": {"defect": "interstitial H"}, "method": {"name": "r²SCAN supercell at one k-point, searched from several starting structures in PBEsol, corrected for its size, and set against HSE06's band edges", "program": "VASP 6.6.1, with our DFT code for the band edges and the permittivity, and pydefect 0.10.1 for the correction", "known_error": "Hydrogen's levels were 0.07 eV from measured ones on average in eight semiconductors; formation energies were 0.5 eV off for Schottky and Frenkel pairs, nearly all in halides, and a like calculation of neutral oxygen vacancies was 0.8 eV off."}, "notes": ["Charges from +1 to −1 were calculated, in a supercell of 72 atoms whose images lie 9.6 Å apart. There, at one mean-value k-point, away from Γ, VASP relaxed twelve defect structures with PBEsol, and then, with r²SCAN, the best at each charge that the defect held. A relaxation stops, often at its first step in the second functional, once it is predicted to gain under 4 meV more in the first or 8 meV in the second, and that gain is counted. One that runs out of steps may have up to 50 meV left. The size correction (after Kumagai and Oba) uses a static permittivity of 9.2 to 10.6 by axis.", "Only its likeliest places were calculated, so a lower one may have been missed. Only the nearest neighbours are listed, so longer bonds may be left out. HSE06 often makes so wide a gap too narrow, by a few tenths of an eV or, in the widest, by over 2 eV, so levels may lie further from one edge or both than is given, and one just inside the true gap may be missed. The edges' error also passes into the formation energies of charged states, and of those with a shallow or localised carrier.", "The remaining notes are on the crystal's structure and ground state.", "The gap of an oxide of Zn, Cd, In or tetravalent Sn in r²SCAN is often half the real one."], "caution": "Some of these results are doubtful; see the notes after them.", "values": {"host_band_gap_eV": 2.64, "stable_charges": [1, 0], "transition_levels": [{"charges": "+1/0", "above_valence_band_eV": 2.61, "below_conduction_band_eV": 0.03, "kind": "shallow donor"}], "formation_energy_with_fermi_level_at_valence_band_top_eV": {"+1": -0.77, "0": 1.84}, "formation_energy_with_fermi_level_in_mid_gap_eV": 0.55, "growth_for_these_energies": {"favours_the_defect": "most", "chemical_potentials_from_elements_at_0_K_eV": {"H": -0.71}, "in_equilibrium_with": ["H₂ gas at 1000 K and 1 bar"]}}, "structure": {"cell": {"a": 9.607, "b": 5.59, "c": 5.229}, "sites": [["Zn", "8b", 0.1613, 0.1707, 0], ["Ga", "4a", 0, 0.3443, 0.4941], ["O", "8b", 0.1602, 0.1729, 0.6118], ["N", "4a", 0, 0.3433, 0.1331]], "relaxed_in": "r²SCAN", "starting_structure": "a calculated one from the Alexandria database"}, "ground_state": {"method": "r²SCAN", "program": "our DFT code", "energy_above_hull_meV_per_atom": 18, "magnetic_order": "none"}, "notes_on_the_results": {"notes": ["Aligned by the mean electrostatic potential, HSE06's valence-band top lies 0.74 eV below r²SCAN's, and its conduction-band bottom 0.33 eV above r²SCAN's, whose gap is 1.57 eV with the supercell's settings. Unless it is said below, a deep level stays put while those edges move, so its depth changes by that edge's shift.", "The level (+1/0) is shallow: no deeper state of its electron was found by a search that began in PBEsol, and a hydrogen-like model with a calculated band mass of 0.2 free-electron masses binds it by roughly 0.028 eV.", "At a charge of +1, it has 1 N at 1.04 Å.", "With the Fermi level at the valence-band top, the formation energy is 5.34 eV at a charge of −1. By these runs that charge is never stable, and in a larger cell the defect may not keep it.", "H₂ is taken as no richer than at 1000 K and 1 bar, and all else is at 0 K. Steam and hydrogen's other gaseous compounds are counted only as solids at 0 K, so in a crystal that hydrogen reduces easily the true formation energy is higher. With the Fermi level less than 0.77 eV above the valence-band top its energy is below zero, so it would form until it had pushed the Fermi level back."]}, "run_times": {"this_property": ["Our DFT code, r²SCAN single point (12 atoms, 72 k-points): 18 s on 4 vCPUs (AMD EPYC 7R43).", "Our DFT code, HSE06 single point (12 atoms, 64 k-points): 21 s on 16 vCPUs (AMD EPYC).", "Our DFT code, r²SCAN single point with band energies (12 atoms, 126 k-points, bands at 4 k-points): 10 s on 4 vCPUs (Intel Xeon Platinum 8375C).", "Our DFT code, r²SCAN DFPT Γ-point phonons, permittivity and Born charges with their ground state (12 atoms, 5×5×5 k-mesh, further k-points of its own for the field's response): 4.1 min on 4 vCPUs (Intel Xeon Platinum 8488C).", "pydefect, finite-size charge corrections, 12 runs: 2 to 3 s each on 4 vCPUs (AMD EPYC), summing to 27 s.", "Its runs, timed or not, include those on the perfect crystal, and any on an element, but not those behind its hull of competing phases."]}}